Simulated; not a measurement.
{"formula": "RbCuSb2Se4·H2O", "space_group": "Pnma", "property": "spin–orbit splittings at the band edges", "method": {"name": "r²SCAN with spin–orbit coupling", "program": "dft", "known_error": "In our tests on 11 semiconductors with no atom heavier than tellurium, r²SCAN's split-off energies were typically 5% under the measured ones (in Carrier and Wei, arXiv:cond-mat/0403409), while its gaps are usually too narrow, and its spin splittings have had only one test against measurement (Sakano et al., arXiv:1205.3005)."}, "notes": ["The bands, and so the gap, were made self-consistent with spin–orbit coupling, with no atom moved.", "The crystal has an inversion, which with time reversal keeps every level twofold, so no band's spins are split.", "The remaining notes are on the crystal's structure and ground state.", "r²SCAN puts Cu's and Ag's filled d levels too high, so such a compound's gap is typically 0.6 to 1.1 eV too narrow, and can close."], "structure": {"cell": {"a": 11.113, "b": 4.08, "c": 21.543}, "sites": [["Rb", "4c", 0.1405, 0.25, 0.0805], ["Cu", "4c", 0.0964, 0.25, 0.2761], ["Sb", "4c", 0.1245, 0.25, 0.7625], ["Sb", "4c", 0.4628, 0.25, 0.9196], ["O", "4c", 0.0785, 0.25, 0.947], ["H", "8d", 0.1164, 0.0669, 0.9255], ["Se", "4c", 0.1426, 0.25, 0.5039], ["Se", "4c", 0.2922, 0.25, 0.3364], ["Se", "4c", 0.4011, 0.25, 0.7097], ["Se", "4c", 0.4281, 0.25, 0.1506]], "relaxed_in": "r²SCAN", "starting_structure": "a calculated one from the Materials Project"}, "values": {"r²SCAN_gap_without_the_coupling_eV": 0.42, "r²SCAN_gap_with_the_coupling_eV": 0.38, "valence_top_at": "Γ", "conduction_bottom_at": "Γ", "valence_spin_splitting_meV": 0, "valence_spin_splitting_coefficient_α_eV_Å": 0, "conduction_spin_splitting_meV": 0, "conduction_spin_splitting_coefficient_α_eV_Å": 0}, "ground_state": {"method": "r²SCAN", "program": "dft", "energy_above_hull_meV_per_atom": 12, "magnetic_order": "none"}, "notes_on_the_results": {"notes": ["Without the coupling, neither edge is a threefold level that lies clear of the other bands, so no split-off energy is given."]}, "run_times": {"this_property": ["r²SCAN+SOC single point with band energies (44 atoms, 16 k-points, with a search for the band edges over many further k-points): 69 s on 16 vCPUs (AMD EPYC)."]}}